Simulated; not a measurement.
{"material": "amorphous Si₆₆Zn₃₄ oxide", "nominal_atomic_percent": {"O": 62.41, "Si": 24.81, "Zn": 12.78}, "how_its_cells_were_made": "The learned potential PET-MAD-S 1.6 cooled 6 melts of about 101 atoms (starting temperature 3700 to 4300 K) at 81 to 95 K/ps, with its pressure corrected to DFT's, to 45% of their starting temperature, and then to 300 K in a few ps. VASP, in r²SCAN+rVV10 without spin, then relaxed each glass's atoms and volume at 0 K. Springs kept the hot anions from pairing. So fast a quench leaves more disorder than a real glass has, and the composition may really crystallise or unmix.", "cells": 6, "density": {"method": "The volume that VASP's r²SCAN+rVV10 gave after the learned potential's quench.", "known_error": "It was 4% from the measured density (root mean square) in 45 oxide glasses and dense films.", "g_per_cm3": 2.99}, "thermal_conductivity": {"method": "Calculated by the harmonic theory of Allen and Feldman, in r²SCAN+rVV10 without spin, by our plane-wave PAW DFT code. That relaxed each cell's atoms again at its volume, to 0.003 eV/Å, and found its force constants by perturbation theory, at 500 eV and Γ. They were interpolated to 4×4×4 wavevectors, with the long-ranged forces of the Born charges. A mode's diffusivity sums its couplings to the others by the heat flux, and we gave that sum's delta function a Gaussian's standard deviation of 1.3 to 1.4 meV, which is four spacings of the lower half of the modes. The modes have Bose–Einstein statistics, and the structure is frozen at every temperature. Anharmonicity, the long free paths of sound waves, any electrons' heat and a film's interfaces are left out.", "known_error": "It usually reads low, and it failed its check on films. For about 55 bulk oxide glasses at room temperature, it gave a median 0.8 of the measured value, and 0.65 to 1.1 for eight in ten. About a quarter of those were measured as diffusivities, which we multiplied by our own heat capacities. For 19 oxide and nitride films the median was 0.8 too, but that range was 0.5 to 1.6, and it predicted the changes between one laboratory's films no better than assuming none. In–Zn and In–Ga–Zn oxides read 0.45 to 0.75, and no oxide of Hf or Zr could be checked. Other temperatures are nearly unchecked, and the cold values can be much lower still, as Si₃N₄'s was at 100 K.", "numerical_tests": "In tests on three to fourteen oxide cells each, other k-points, a higher cutoff or HSE06 moved the value at 300 K by under 2%. Twice the atoms moved Al₂O₃'s by 2%, and SiO₂'s by −1 ± 8%. VASP's force constants, with our own sum, agreed within 3% in two cells.", "cautions": ["Some of these results are doubtful; see the notes after them."], "at_300_k_w_per_m_k": 0.724, "its_standard_error_over_the_cells": 0.02, "by_cell_at_300_k_w_per_m_k": {"1": 0.692, "2": 0.748, "3": 0.722, "4": 0.671, "5": 0.703, "6": 0.808}, "thermal_diffusivity_at_300_k_mm2_per_s": 0.381, "by_temperature_w_per_m_k": {"100 K": 0.396, "150 K": 0.525, "200 K": 0.613, "250 K": 0.676, "300 K": 0.724, "400 K": 0.791, "500 K": 0.833, "600 K": 0.86}, "notes_on_the_results": {"cautions": ["In cell 5, some interpolated modes away from Γ are imaginary, and are left out."]}}, "minimum_thermal_conductivity": {"method": "Cahill and Pohl's formula, for comparison, with the speeds of sound from Voigt's averages of VASP's r²SCAN+rVV10 elastic constants. For those a learned potential proposed how the ions follow a strain.", "known_error": "For about 75 oxides and nitrides, the value at 300 K was a median 1.0 times the measured one, and 0.7 to 1.6 for eight in ten. Such cells' Young's moduli average about a fifth under the measured ones, so the speeds are probably a tenth low.", "longitudinal_and_transverse_speeds_km_per_s": [4.91, 2.9], "at_300_k_w_per_m_k": 0.92, "at_high_temperature_w_per_m_k": 1.0}, "thermodynamics": {"method": "Our harmonic sums over the same r²SCAN+rVV10 modes of our DFT code, at constant volume.", "known_error": "They weren't checked against measurements. They leave out anharmonicity, expansion, the glass transition and the configurational entropy.", "heat_capacity_j_per_g_k": {"100 K": 0.26, "150 K": 0.384, "200 K": 0.484, "250 K": 0.566, "300 K": 0.634, "400 K": 0.735, "500 K": 0.802, "600 K": 0.847}, "vibrational_entropy_at_300_k_j_per_k_and_mole_of_atoms": 16.9, "zero_point_energy_mev_per_atom": 92.5}, "vibrations": {"method": "Our sums over the same harmonic r²SCAN+rVV10 modes and Allen–Feldman diffusivities of our DFT code, with the cells pooled. A participation ratio is 1 where all atoms share a mode's energy equally.", "known_error": "They weren't checked against measurements. In four cells of various glasses, VASP's wavenumbers agreed within about 5 cm⁻¹ (root mean square). So small a cell describes the lowest band poorly, and overstates a localised mode's participation ratio.", "columns": ["per cent of the modes", "their mean diffusivity in mm²/s", "per cent of the conductivity at 300 K", "their mean participation ratio at Γ", "per cent of the infrared intensity at Γ, by the Born charges of every cell"], "by_wavenumber_per_cm": {"0 to 100": [9.2, 0.639, 23.6, 0.25, 0.5], "100 to 200": [14.7, 0.51, 29.4, 0.38, 1.6], "200 to 300": [12.4, 0.384, 17.2, 0.43, 2.4], "300 to 400": [11.7, 0.318, 12.2, 0.44, 3.9], "400 to 500": [11.4, 0.256, 8.3, 0.4, 9.9], "500 to 600": [7.3, 0.195, 3.4, 0.26, 5.7], "600 to 700": [4.7, 0.174, 1.6, 0.27, 3.2], "700 to 800": [5.1, 0.203, 1.6, 0.24, 4.7], "800 to 900": [4.4, 0.095, 0.5, 0.14, 7.2], "900 to 1000": [5.4, 0.108, 0.5, 0.11, 18.5], "1000 to 1100": [7.7, 0.192, 1.0, 0.17, 29.0], "1100 to 1200": [4.9, 0.244, 0.6, 0.15, 11.2], "1200 to 1300": [1.0, 0.171, 0.1, 0.06, 2.0], "1300 to 1400": [0.1, 0.013, 0.0, 0.02, 0.1]}}, "dielectric_response": {"method": "Perturbation theory in r²SCAN+rVV10 by our DFT code, on a shifted 2×2×2 mesh, with the ions' part from the harmonic modes at Γ. One soft mode can dominate that part in a cell, so these are medians over every cell.", "known_error": "These weren't themselves checked against measurements. In 356 oxide cells both constants were a median 2% above those of a method in VASP, whose static constant erred by about 25% against measured oxides. That one was 1.6 to 1.8 times too high for five of nine films with much La or Zr, and only 0.4 to 0.6 of the four highest measured constants, those of Nb₂O₅, SrTa₂O₆, LaLuO₃ and a bismuth borate.", "electronic_dielectric_constant": 2.47, "static_dielectric_constant": 6.24, "mean_born_charges_e": {"O": -1.67, "Si": 3.17, "Zn": 1.97}}, "run_times": ["r²SCAN+rVV10 relaxation, perturbation theory with a field and Allen–Feldman sums in our DFT code, 6 runs (99 to 101 atoms): 389 to 547 s each on 16 vCPUs (AMD EPYC)."]}